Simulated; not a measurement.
{"formula": "Ti2MnIr2CuGa2", "space_group": "P-4m2", "property": "Bader charges", "method": {"name": "r²SCAN, with Bader's analysis of the density", "program": "our DFT code", "known_error": "In our tests on over 100 crystals, our DFT code's and VASP's mean charges of an element differed by 0.01 e in the median, and by about 0.3 e at most, in perchlorates, where our DFT code's match a calculation with all the electrons."}, "notes": ["Sites are numbered by element in the order of the structure's list, and are given only where an element's atoms differ by 0.05 e or more.", "A Bader charge is not an oxidation state: in a salt it's usually smaller, and in an alloy it also counts how the atoms share the space.", "Our own script averages the atoms' charges, and gives any maximum of the density on a bond between two like atoms of a non-metal or metalloid to those atoms.", "Electrons between the atoms, as in an electride, count as an atom's unless the density has a maximum there.", "The values leave out spin–orbit coupling.", "The remaining notes are on the crystal's structure and ground state.", "r²SCAN can give a metal moments that are too large, or that the real one lacks, and can choose the wrong order."], "values": {"mean_charges_e": {"Ti": 1.43, "Mn": 0.4, "Ir": -1.74, "Cu": -0.18, "Ga": 0.2}, "charges_of_unlike_sites_e": {"Ir1": -1.83, "Ir2": -1.65}, "mean_basin_volumes_Å3": {"Ti": 9.4, "Mn": 12.1, "Ir": 21.9, "Cu": 12.5, "Ga": 12.8}}, "structure": {"cell": {"a": 4.097, "c": 6.716}, "sites": [["Ti", "2g", 0, 0.5, 0.2572], ["Mn", "1a", 0, 0, 0], ["Ir", "1b", 0.5, 0.5, 0], ["Ir", "1d", 0, 0, 0.5], ["Cu", "1c", 0.5, 0.5, 0.5], ["Ga", "2g", 0, 0.5, 0.7455]], "relaxed_in": "r²SCAN", "starting_structure": "a calculated one from the Open Quantum Materials Database"}, "ground_state": {"method": "r²SCAN", "program": "our DFT code", "energy_above_hull_meV_per_atom": 54, "magnetic_order": "antiferromagnetic"}, "run_times": {"this_property": ["Our DFT code, r²SCAN single point with Bader charges (16 atoms, 360 k-points, spin-polarised): 67 s on 16 vCPUs (AMD EPYC)."]}}